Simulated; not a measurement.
{"formula": "GdPt2Sn", "space_group": "P6_3/mmc", "property": "magnetic ground state among collinear orders", "method": {"name": "r²SCAN", "program": "dft", "known_error": "On compounds whose moments are Gd's in our tests, it told rightly whether a magnet has a net moment or is an antiferromagnet in 74 of 88, and gave a net moment to 14 of the 68 antiferromagnets. Its competing phases and elements may have used one too. Put on one zero, their energies agreed within 0.13 meV per atom in nine of ten, but about one magnetic run in fifty ended in another state."}, "notes": ["The moments are spins alone, and a site's is that within a sphere whose radius is about 0.4 of its atom's shortest bond.", "The values with spin–orbit coupling rest on a further run, with no atom moved and the spins started along c. All the others leave it out.", "r²SCAN can choose the wrong magnetic order in a metal."], "caution": "Some of these results are doubtful; see the notes after them.", "values": {"magnetic_order": "ferromagnetic", "kind_of_order_is_decided_in_this_method": false, "net_moment_μB_per_formula_unit": 7.19, "magnetisation_T": 1.02, "site_moments_μB": {"Gd": 7.06, "Pt": -0.03}, "spin_polarisation_at_fermi_level_percent": -5, "with_spin_orbit": {"sizes_of_spin_moments_μB": {"Gd": 7.04}, "net_spin_moment_μB_per_formula_unit": 7.23}, "without_it_on_the_same_k_points": {"sizes_of_spin_moments_μB": {"Gd": 7.08}, "net_spin_moment_μB_per_formula_unit": 7.3}, "list_of_orders": [{"order": "parallel spins", "energy_meV_per_magnetic_atom": 0}, {"order": "spins opposed in 2/3 of the Gd–Gd pairs at 4.54 Å and half at 5.28 Å", "energy_meV_per_magnetic_atom": 3.7}, {"order": "spins opposed in 2/3 of the Gd–Gd pairs at 4.54 Å and 1/3 at 5.28 Å", "energy_meV_per_magnetic_atom": 6.5}, {"order": "spins opposed in 2/3 of the Gd–Gd pairs at 4.54 Å and 2/3 at 5.28 Å", "energy_meV_per_magnetic_atom": 7.2}]}, "structure": {"cell": {"a": 4.545, "c": 9.158}, "sites": [["Gd", "2c", "1/3", "2/3", 0.25], ["Pt", "4f", "1/3", "2/3", 0.5878], ["Sn", "2a", 0, 0, 0]], "relaxed_in": "r²SCAN", "starting_structure": "a measured one from the Crystallography Open Database"}, "ground_state": {"method": "r²SCAN", "program": "dft", "energy_above_hull_meV_per_atom": 0}, "notes_on_the_results": {"notes": ["By their coarse meshes of k-points, the list's energies can be several meV off.", "The polarisation is averaged over about 0.1 eV, and is negative since it favours the minority spin.", "Learned potentials relaxed some other structures of this formula and put them higher, and DFT didn't calculate them, so one may still be lower.", "The magnetic order is undecided, since the lowest states are too close to rank with confidence. One of them has opposed spins and no net moment, and the values are for another.", "This is the lowest state found from six collinear starts. The list's distances and energies, per Gd, are from rougher runs with fewer k-points, on the structure relaxed from parallel spins. With the full k-points, and relaxed only where that promised a gain, the best other state lies 0.7 meV per Gd higher. The list leaves out further states, from +7.7 up."]}}